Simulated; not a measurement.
{"formula": "La2FeIr4P3", "space_group": "P-4m2", "property": "magnetic moments under pressure", "method": {"name": "r²SCAN, from cells of slightly less and more volume with the shape and atoms relaxed, at 0 K", "program": "dft", "known_error": "In our tests of r²SCAN on three strongly magnetic metals, the net moment's fall with pressure was within 12% of the measured one in two of them, but three times too small in YFe₂, and in 29 crystals whose d ln m/d ln V was 1 or more, another meta-GGA found no magnetic order in half, and typically differed by a factor of two in the rest."}, "notes": ["The values leave out spin–orbit coupling.", "The remaining notes are on the crystal's structure and ground state.", "r²SCAN puts the magnetic metals Cr, Fe and Co too low in energy beside many of their compounds, so one that has been made can seem unstable, most of all where that element is among its competing phases.", "r²SCAN can give a metal moments that are too large, or that the real one lacks, and can choose the wrong order."], "structure": {"cell": {"a": 4.138, "c": 9.948}, "sites": [["La", "2g", 0, 0.5, 0.246], ["Fe", "1a", 0, 0, 0], ["Ir", "1c", 0.5, 0.5, 0.5], ["Ir", "1d", 0, 0, 0.5], ["Ir", "2g", 0, 0.5, 0.8736], ["P", "1b", 0.5, 0.5, 0], ["P", "2g", 0, 0.5, 0.6362]], "relaxed_in": "r²SCAN", "starting_structure": "a calculated one from the Alexandria database"}, "values": {"log_moment_slope_with_log_volume": 0.75, "hydrostatic_bulk_modulus_GPa": 186}, "ground_state": {"method": "r²SCAN", "program": "dft", "energy_above_hull_meV_per_atom": 49, "magnetic_order": "antiferromagnetic"}, "notes_on_the_results": {"notes": ["With 2% less and more volume (steps of 0.02 in ln V), and the shape and atoms relaxed, in the same magnetic order, the pressure changes by +3.89 and −3.54 GPa, which is a bulk modulus of 186 GPa. Each 1% of volume changes a by 0.34% and c by 0.32%.", "The integral of the spin density's size, which is 0.37 μB per atom, changes by −1.52% when squeezed and by +1.49% when stretched, so d ln m/d ln V is 0.75."]}, "run_times": {"this_property": ["r²SCAN relaxation in a fixed cell, 6 runs (20 atoms, 280 k-points, spin-polarised): from 2.0 min (2 steps) to 3.8 min (4 steps) on 16 vCPUs, summing to 17 min."]}}